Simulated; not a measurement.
{"formula": "CdBr2", "space_group": "R-3m", "property": "one free layer's structure and bands, and the energy to peel it off the crystal", "method": {"name": "r²SCAN+rVV10, with HSE06 for the gap that is marked so", "program": "dft", "known_error": "In our tests its exfoliation energies lay within the wide scatter of measurements for three crystals and 35% under the one measurement for a fourth, the gaps of 11 monolayers were on average a fifth narrower than tunnelling spectra give on a substrate (which itself narrows them), and the ionisation energies of three dichalcogenides were within 0.15 eV of the usual values on a substrate, so that with the narrow gaps their affinities came out 0.4 to 0.6 eV too large, while wide-gap BN's ionisation energy was 1.5 eV too small. Those tests were all without HSE06."}, "notes": ["The layer's values leave out spin–orbit coupling.", "The shortest contact between the crystal's layers is Br–Br.", "The layer was relaxed with about 14 Å of vacuum between its images, keeping its symmetry, and wasn't tested for distortions or unstable vibrations. Its cell is converged to about 0.3% by its stress, with any steps made between relaxations in fixed cells.", "The space group and the ground state are the bulk crystal's, as are the sizes of the errors in the later notes, though their warnings about the method hold for the layer too.", "The remaining notes are on the crystal's structure and ground state.", "The gap of a halide in r²SCAN+rVV10 is typically 25 to 35% too narrow, by our tests."], "caution": "Some of these results are doubtful; see the notes after them.", "values": {"exfoliation_energy_meV_per_Å2": 12.4, "exfoliation_energy_meV_per_atom": 57, "layer_band_gap_eV": 3.98, "layer_gap_is_direct": true, "layer_valence_top_at": "Γ", "layer_conduction_bottom_at": "Γ", "layer_band_gap_hse06_eV": 4.57, "layer_ionisation_energy_eV": 7.59, "layer_electron_affinity_eV": 3.61, "layer_magnetic_order": "none", "layer_thickness_between_outermost_nuclei_Å": 3.14, "layer_strain_when_freed_percent": 0.0, "layer_spacing_in_the_crystal_Å": 6.28, "shortest_contact_between_layers_Å": 3.9}, "structure": {"free_layer": {"layer_group_in_its_standard_setting": "p-3m1", "cell": {"a": 3.98, "b": 3.98, "gamma": 120.0}, "columns": ["element", "x", "y", "height_Å"], "atoms": [["Cd", 0.0, 0.0, 0.0], ["Br", 0.3333, 0.6667, -1.57], ["Br", 0.6667, 0.3333, 1.57]], "relaxed_in": "r²SCAN+rVV10"}, "bulk_crystal": {"cell": {"a": 3.98, "c": 37.706}, "sites": [["Cd", "3a", 0, 0, 0], ["Cd", "3b", 0, 0, 0.5], ["Br", "6c", 0, 0, 0.1251], ["Br", "6c", 0, 0, 0.2918]], "relaxed_in": "r²SCAN+rVV10", "starting_structure": "a calculated one from the Open Quantum Materials Database"}}, "ground_state": {"method": "r²SCAN+rVV10", "program": "dft", "energy_above_hull_meV_per_atom": 0, "magnetic_order": "none"}, "notes_on_the_results": {"notes": ["Where the edges lie is less sure than the gap, since other valleys may come close.", "In HSE06, by the DFT code, at the same positions and without spin–orbit coupling, the layer's gap is 4.57 eV, direct or nearly so. The crystal's gap in HSE06 is 4.06 eV."]}, "run_times": {"this_property": ["r²SCAN+rVV10 single point, 5 runs: from 5 s (3 atoms, 36 k-points, cell with vacuum) to 14 s (6 atoms, 108 k-points) on 4 vCPUs (AMD EPYC), summing to 40 s.", "r²SCAN+rVV10 relaxation in a fixed cell, 4 runs (3 atoms, 36 k-points, cell with vacuum): from 6 s to 8 s (both of those: 4 steps) on 4 vCPUs (AMD EPYC), summing to 28 s.", "r²SCAN+rVV10 single point with band energies, 2 runs (3 atoms, 36 k-points, cell with vacuum): 6 s (bands at 23 k-points) and 8 s (bands at 55 k-points) on 4 vCPUs (AMD EPYC).", "HSE06 single point with band energies, 2 runs: 8 s (3 atoms, 36 k-points, bands at 5 k-points, cell with vacuum) and 10 s (6 atoms, 49 k-points, bands at 3 k-points) on 16 vCPUs (AMD EPYC).", "Together these used 10 vCPU-minutes."]}}